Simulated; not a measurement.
{"title": "A matched pair for the selective deposition of Ru: Ru(EtCp)₂, with hexyne as the inhibitor, on oxidised TiN and on SiOCH", "precursor": "Ru(EtCp)₂ [bis(ethylcyclopentadienyl)ruthenium]", "inhibitor": "hexyne [3-hexyne]", "co-reactant": "H₂ [hydrogen]", "series": ["Selective deposition: Ru(EtCp)₂ [bis(ethylcyclopentadienyl)ruthenium], after hexyne [3-hexyne], on two surfaces. The first is each member in turn, and the second is methylated amorphous SiO₂ (a model of SiOCH), with 2.8 Si–CH₃ and 1.4 OH per nm²", "Selective deposition: Ru(EtCp)₂ [bis(ethylcyclopentadienyl)ruthenium], after each inhibitor, on two surfaces. The first is TiN(111), with a full layer of O in the places of the next N, and H on one O in three, and the second is methylated amorphous SiO₂ (a model of SiOCH), with 2.8 Si–CH₃ and 1.4 OH per nm²"], "method": "Plane-wave PAW DFT, on periodic slabs. Learned potentials quenched any glass and proposed the poses and paths, and r²SCAN+rVV10 refined the lowest, so it gives the structures, bond lengths and charges. The other functionals' energies are single points on those structures, with hybrids only where the slab has a gap. A lower pose or path may exist, and only a few sorts of first reaction were searched. On a layer those were up to three sorts at what is left of the surface, and one attack on the inhibitor.", "known_errors": "Such calculations failed our test of whether they predict a measured selectivity. A kinetic rule, which we fixed beforehand, turned their energies into a call of growth on one surface, on the other, or with no selectivity. It was right for 22 of 50 published cases (44%), where always saying “no selectivity” is right for 25. Of the 25 selective cases it got 6 and had 3 backwards, and it called 9 of the other 25 selective. Where all the functionals agreed it was right for 19 of 38. On 24 further cases it got 11, as does that same guess. This tests the slabs, the energies and that rule together, and says nothing of any one energy's accuracy. The simpler comparisons of rates that are given here weren't tested themselves, and neither they nor the methods' agreement should be read as a forecast of whether or where a film grows. Each surface is one small, ideal patch, which is taken to stay as it is. A rate is that of the most reactive site that was found, however scarce, so a face with few such sites can seem as reactive as one with many. Steps, grain boundaries, dirt, later reactions, the precursor's decomposition in the gas and the growth of nuclei are left out, so a ratio of first steps' rates isn't a film's selectivity. This method's transition states missed our check against measurements: r²SCAN+rVV10 put 18 of 19, mostly of small molecules on silicon and metals, lower against the gas than experiments do, and was off by 0.38 eV on average (76% of their mean size, or 3.7 decades in a rate at 250 °C), and rev-vdW-DF2 by 0.30 eV (59%). A second check judged r²SCAN+rVV10's mean errors by pass marks that we fixed beforehand. Its measurements are mostly of small molecules, and its desorptions mostly of weakly bound ones, near 200 K. The 55 free-energy barriers to desorption from metals were 22% off, mostly too high, which passes, but is no better than guessing one value for all (rev-vdW-DF2 was 30% off, mostly too low, and misses). Without Au and Ag r²SCAN+rVV10's error is 32%, which would miss. The 31 on bare oxides and graphite were 18% off, which passes (rev-vdW-DF2 was 29% off, and misses). The 20 prefactors of desorption were 1.5 decades off, mostly too high, which only just passes, but is no better than guessing one value for all. The 16 free-energy barriers to a first reaction on metals were 26% off, mostly too low, which misses (rev-vdW-DF2 was 26% off, mostly too low, and misses). The 14 free-energy barriers to a layer's decomposition on metals were 51% off, mostly too high, which misses, and is no better than guessing one value for all (rev-vdW-DF2 was 50% off, and misses). The worst was four times too high, in a perfect layer that left its fragments no free site, and 3 more layers gave no value. The 10 chances that a precursor reacts at a collision were 4.2 decades off, too high in 8, which misses, and is no better than guessing one value for all (rev-vdW-DF2 was 4.0 decades off, too high in 8, and misses). About half of those references are our estimates from the dose that saturates a face, whereas the calculation is for its best site. The 12 chances that H₂ or CH₄ reacts at a collision with a metal were 1.6 decades off, too high in 12, which passes (rev-vdW-DF2 was 1.0 decades off, too high in 10, and passes). The 43 full layers' densities were 27% off, which misses. On metals the outcome was right for 42 of 43 molecules that react on heating, and 18 of 27 that leave whole, which misses. Another 5 of its slowest cases hadn't ended. No rate was checked for a precursor of Mo, Ru or Hf, on a native oxide, or for any precursor on a layer. Our oxidised TiN ends in a closed, ordered layer, in which each O is bonded to three Ti, with no terminal OH or open Ti. In r²SCAN+rVV10 at 250 °C, eight inhibitors reacted 3 to 26 decades more slowly on it than on our amorphous TiO₂, so a real, disordered oxide on TiN may be far more reactive. The SiOCH slab may not be in its lowest form. ", "definitions": "Energies are electronic ones, in eV, with no zero-point term. A binding energy, a top and a reaction energy count from the surface and the molecule apart, and are negative where they lie lower. A reaction's top is its highest saddle, or what stands in for one, and its products may lie higher still. Its barrier is that top above the whole molecule's bound state, as it's given. No barrier was searched between that state and the gas or a path's start, so the desorption barrier is taken as the binding's size. A reaction's values are those of the site where its path was followed, and its product may lie lower at another. A table of the fastest reaction's rates takes each method's own fastest at each temperature. But on a layer each reaction's way in from the gas was followed too, and gives the top where it's the harder step. A layer's loss counts from the intact layer, with any co-reactant apart. It's that of one of the better-held molecules, so a weaker one may go sooner, and the last ones later. A method that has no value for it is given r²SCAN+rVV10's in the fates. Those and the uptakes are a freshly dosed layer's, before any co-reactant. A star marks what is bound to the surface, and ·H a molecule or ligand that has taken up a hydrogen.", "rates": {"about": "Rates are by transition-state theory, from each named method's energies on r²SCAN+rVV10's structures, with a value for each temperature. The spread is the range of the methods' logarithms. rev-vdW-DF2 and optB88-vdW are close kin, so their agreement shows little. Gases are ideal, with their translation, rigid rotation, symmetry number and spin. Calculated vibrations are r²SCAN+rVV10's harmonic ones, of the whole molecule and of the surface's light atoms that it engages. A small imaginary one counts as real, and any under 50 cm⁻¹ is raised to that. Estimated vibrations come from a rule of ours, which turns a gas's rigid motions into soft vibrations and is fitted to calculated ones, so their prefactors are only typical ones. On 919 calculated states, most of them outside that fit, it misses the free energy's thermal part by 12% on average (about 13-fold in a rate at 280 °C), and by far more with bulky ligands, so it's shifted to match a like calculated state where there is one. For a bulky precursor that is bonded or reacting on an insulator's layer, that shift instead comes from fits of ours to how tightly its structure is held, made on about 4,000 calculated states. With each face left out in turn, they miss those states' thermal part by 5% on average (about threefold in a rate at 250 °C). They're less sure in the most crowded states, and at a top that is no saddle. On a conductor's layer the same fits are used, and are less sure, since they were made on insulators. They're corrected there by half of their mean miss on the clean face, for that precursor or else for others. Every site is taken to cover 0.2 nm², to match the calculated one, to ignore its neighbours and to trap each molecule that strikes it while it's empty. Desorption follows from that by detailed balance. “At once” marks a constant over kT/h, about 10¹³ s⁻¹, where this theory fails and no spread is given. A reaction's rate is how fast an unreacted site is converted for good, if that were its only reaction. A product can fall back until its by-product leaves, or until a further step uses it up, which is assumed to take a second. Only the time that a site spends unreacted is counted, so a rate can exceed that step's. A layer's group that leaves as a molecule counts as lost only once it's in the gas. The rate includes the wait for a molecule, so it can't exceed the collisions, and methods that all reach that limit may still differ on the barrier. Tunnelling, other conformers and a weakly bound molecule's free gliding are left out, so the spread isn't the whole error. These are single steps on an ideal face, and not rates of growth.", "celsius": [150, 250, 350], "pressures_Pa": {"precursor": 10, "inhibitor": 100, "co-reactant": 100}}, "surfaces": {"oxidised TiN": {"is": "TiN(111), with a full layer of O in the places of the next N, and H on one O in three", "note": "The full, ordered layer is an idealised ending.", "work_function_eV": {"r²SCAN+rVV10": 3.53}}, "SiOCH": {"is": "methylated amorphous SiO₂ (a model of SiOCH), with 2.8 Si–CH₃ and 1.4 OH per nm²", "note": "This is one patch of 1.5 nm² of one glass, whose sites differ from each other and from other patches'. It has strained small rings, and hollows about 5 Å deep. Its methyls are all on top, where a real low-k film also has them inside, and often pores.", "slab's_band_edges_from_the_vacuum_eV": {"r²SCAN+rVV10": {"highest_filled": -7.73, "lowest_empty": -1.43}, "HSE06-D3(BJ)": {"highest_filled": -8.57, "lowest_empty": -1.24}}}}, "precursor_on_the_clean_surfaces": {"SiOCH": {"whole_molecule": {"shortest_distances_Å": {"its C to the face's H": 2.1}, "bader_charge_of_the_bound_molecule_e": 0.03, "binding_energy_eV": {"r²SCAN+rVV10": -0.84, "rev-vdW-DF2": -0.77, "optB88-vdW": -1.1, "HSE06-D3(BJ)": -0.97, "ωB97M-V": -0.9, "spread": "0.33 eV (39%)"}, "vibrations": "calculated", "desorption": {"log10_prefactor_per_second_at_250_C": 17.3, "log10_rate_constant_per_second": {"r²SCAN+rVV10": [8.6, 10.3, 11.4], "rev-vdW-DF2": [9.3, 10.9, 11.9], "optB88-vdW": [5.5, 7.8, 9.3], "HSE06-D3(BJ)": [7.0, 9.0, 10.3], "ωB97M-V": [7.8, 9.6, 10.8], "spread": [3.8, 3.1, 2.6]}}}, "fastest_reaction_by_r²SCAN+rVV10_at_250_C": {"equation": "O–H* + Ru(EtCp)₂ → O–Ru(EtCp)* + EtCpH", "doubts": ["Some of these results are doubtful; see the notes after them."], "sort": "exchange of its EtCp with the face's O–H", "lengths_at_its_top_Å": {"O–H, parting": 1.24, "H–C, forming": 1.35, "Ru–O, forming": 2.17}, "reaction_energy_with_the_by_product_in_the_gas_eV": {"r²SCAN+rVV10": 1.98, "rev-vdW-DF2": 1.89, "optB88-vdW": 1.57, "HSE06-D3(BJ)": 1.96, "ωB97M-V": 2.02, "spread": "0.45 eV (23%)"}, "desorption_barrier_of_the_by_product_eV": {"r²SCAN+rVV10": 1.73, "rev-vdW-DF2": 1.62, "optB88-vdW": 1.71, "HSE06-D3(BJ)": 1.57, "ωB97M-V": 1.57, "spread": "0.16 eV (9%)"}, "vibrations": "calculated", "log10_prefactor_per_second_at_250_C": 12.2, "notes_on_the_results": {"doubts": ["A stretch of its way has no located saddle, and a higher one may lie there."]}}}}, "inhibitor_layers": {"oxidised TiN": {"form": "a layer of C₆H₁₁ from hexyne, held by C–O bonds, in place of some of the face's H (hexyne + H* → C₆H₁₁*)", "molecules_in_the_cell": 5, "molecules_per_nm2": 3.1, "height_Å": 5.3, "bonds_to_the_face": {"C–O": {"for_each_molecule": 1.0, "mean_Å": 1.41}}, "share_of_the_face_hidden_from_above": 0.93, "widest_opening_from_above_Å": 1.5, "widest_opening_with_one_missing_Å": 2.4, "face's_protons_left_in_the_cell": {"O–H": 2}, "energy_of_adding_the_first_eV": {"r²SCAN+rVV10": -1.43, "rev-vdW-DF2": -1.33, "optB88-vdW": -1.46, "spread": "0.13 eV (9%)"}, "loss_by_heat": {"equation": "C₆H₁₁O* + H* → C₆H₁₂O", "doubts": ["The C₆H₁₂O that leaves is the enol. The ketone wasn't searched, and may leave sooner.", "Some of these results are doubtful; see the notes after them."], "note": "In r²SCAN+rVV10 its top is crossed far faster than this, and the rate is set by the escape of what leaves.", "reaction_energy_with_the_by_product_adsorbed_eV": {"r²SCAN+rVV10": 1.56, "rev-vdW-DF2": 1.43, "optB88-vdW": 1.44, "spread": "0.13 eV (8%)"}, "reaction_energy_with_the_by_product_in_the_gas_eV": {"r²SCAN+rVV10": 2.71, "rev-vdW-DF2": 2.47, "optB88-vdW": 2.8, "spread": "0.33 eV (12%)"}, "vibrations": "calculated", "notes_on_the_results": {"doubts": ["The step C₆H₁₁O* + H* → C₆H₁₂O uses up a cell's 2 remaining acidic H, so by itself it can take at most 2 of its 5 molecules, and only thins the layer.", "The layer is crowded, in that its weakest molecule gains up to 0.3 eV less than a lone one in r²SCAN+rVV10. Any one molecule's loss can relieve that, so a fast loss may only thin the layer.", "This layer's loss to H₂ begins with a plain C–O scission, over a far lower top. That wasn't searched as a loss by heat, so the layer may go far sooner than this."]}}, "loss_by_H₂": {"equation": "C₆H₁₁* + H₂ → C₆H₁₂ + H*", "doubts": ["The C₆H₁₂O that leaves is the enol. The ketone wasn't searched, and may leave sooner.", "Some of these results are doubtful; see the notes after them."], "reaction_energy_with_the_by_product_in_the_gas_eV": {"rev-vdW-DF2": -0.58, "optB88-vdW": -0.28}, "vibrations": "calculated", "log10_rate_per_molecule_per_second": {"rev-vdW-DF2": [-10.0, -7.0, -4.9], "optB88-vdW": [-9.7, -6.7, -4.6]}, "notes_on_the_results": {"doubts": ["Another proposed path, which might be lower, came to nothing in DFT.", "The layer is crowded, in that its weakest molecule gains up to 0.3 eV less than a lone one in r²SCAN+rVV10. Any one molecule's loss can relieve that, so a fast loss may only thin the layer."]}}}, "SiOCH": {"no_layer": "No layer was built, since by r²SCAN+rVV10 the whole molecule leaves within a second even at 100 °C, and no reaction that was found would leave a lasting product within an hour at 1 kPa and up to 400 °C."}}, "precursor_on_a_full_layer": {"oxidised TiN": {"note": "These take the layer as given, though r²SCAN+rVV10 doesn't show it to stay at 250 or 350 °C.", "whole_molecule": {"shortest_distances_Å": {"its C to an inhibitor's H": 2.57}, "height_of_its_Ru_above_the_undisturbed_layer's_highest_heavy_atom_Å": 3.2, "bader_charge_of_the_bound_molecule_e": 0.01, "binding_energy_eV": {"r²SCAN+rVV10": -0.64, "rev-vdW-DF2": -0.58, "optB88-vdW": -0.82, "spread": "0.24 eV (38%)"}, "vibrations": "estimated", "desorption": {"log10_rate_constant_per_second": {"r²SCAN+rVV10": [11.9, "at once", "at once"], "rev-vdW-DF2": [12.7, "at once", "at once"], "optB88-vdW": [9.8, 11.4, 12.5], "spread": [2.9, null, null]}}}}}, "precursor_on_a_layer_with_one_molecule_missing": {"oxidised TiN": {"note": "These take the layer as given, though r²SCAN+rVV10 doesn't show it to stay at 250 or 350 °C.", "whole_molecule": {"shortest_distances_Å": {"its H to an inhibitor's H": 2.21}, "height_of_its_Ru_above_the_undisturbed_layer's_highest_heavy_atom_Å": 2.9, "bader_charge_of_the_bound_molecule_e": 0.01, "binding_energy_eV": {"r²SCAN+rVV10": -0.61, "rev-vdW-DF2": -0.5, "optB88-vdW": -0.75, "spread": "0.25 eV (41%)"}, "vibrations": "estimated", "desorption": {"log10_rate_constant_per_second": {"r²SCAN+rVV10": [12.4, "at once", "at once"], "rev-vdW-DF2": ["at once", "at once", "at once"], "optB88-vdW": [10.6, 12.1, 13.1]}}}, "fastest_reaction_by_r²SCAN+rVV10_at_250_C": {"equation": "O–H* + Ru(EtCp)₂ → O–Ru(EtCp)* + EtCpH", "sort": "exchange of its EtCp with the face's O–H", "reaction_energy_with_the_by_product_in_the_gas_eV": {"r²SCAN+rVV10": 1.51, "rev-vdW-DF2": 1.63, "optB88-vdW": 1.26, "spread": "0.37 eV (25%)"}, "desorption_barrier_of_the_by_product_eV": "The products lie under 0.1 eV higher apart than where the path ended, which may be a strained state.", "vibrations": "estimated", "notes_on_the_results": {"doubts": ["Its energy rises all the way to its products, with no transition state."]}}}}, "comparison": {"about": "These are calculated steps on ideal slabs, and no forecast of whether or where a film grows, even where the methods agree. A rule that we built on such steps called 22 of 50 published cases of selective deposition rightly (44%), where always saying “no selectivity” gets 25. What follows comes from the same states as the rates above. The precursor's uptake is how often an empty site gains it for at least a second. Where the bound molecule stays that long, every collision is assumed to count, less any that a calculated saddle before that state turns back. Otherwise it's the collisions times the chance of its likeliest reaction that leaves its central atom there. It has a range where a product can fall back or carry that atom off, or where the whole molecule, if it ignored its neighbours, would fill most sites but leaves within a second, as the further step that uses that state up takes a second or no time. Where r²SCAN+rVV10 has a by-product leave within that second, its calculated exit is the further step, and gives no range. By our own criterion the inhibitor stays where a lone molecule takes the layer's form within 100 s at 100 Pa, and then can't return to the gas within a second. A form that loses an H to a metal, or an acidic one to a bare metallic nitride's N or a metal's adsorbed O (whose hop to the metal is assumed), stays instead unless it's over 0.2 eV uphill in free energy, with that H adsorbed or gone as H₂ at 0.1 Pa, and always where we lack the H's energy. The layer is then taken to be complete, unless heat removes one of its molecules, or takes one over the top of a scission on a metal (other than a β hydrogen's), within a second, which may only thin it, and the precursor then has no rate. Nor has it where a form that wouldn't last crosses such a top, or loses one of two fragments other than H, sooner than it returns to the gas. Otherwise, where no form stays the surface is taken to be clean, though a few molecules may still break there, and where only another form does, whose layer wasn't calculated, the precursor has no rate. A layer is full by our own cut-off on what a further molecule gains, and a missing molecule's site is as it was before the inhibitor came. Further bonds, cross-links and reactions of a molecule's leftover ligands are left out, and only a few sorts of loss were searched. A form that has given off a by-product is assumed not to return, though on a hydroxylated oxide it might, by taking a neighbouring OH's proton.", "the_inhibitor's_fate": {"oxidised TiN": {"note": "These leave out a possible way of decomposing, which wasn't searched.", "r²SCAN+rVV10": ["stays unless it decomposes", "doesn't stay", "doesn't stay"], "rev-vdW-DF2": ["stays but may not fill its layer", "doesn't stay", "doesn't stay"], "optB88-vdW": ["stays unless it decomposes", "doesn't stay", "doesn't stay"]}, "SiOCH": {"r²SCAN+rVV10": ["reacts too slowly to stay", "reacts too slowly to stay", "reacts too slowly to stay"], "rev-vdW-DF2": ["reacts too slowly to stay", "reacts too slowly to stay", "reacts too slowly to stay"], "optB88-vdW": ["reacts too slowly to stay", "reacts too slowly to stay", "reacts too slowly to stay"], "HSE06-D3(BJ)": ["reacts too slowly to stay", "reacts too slowly to stay", "reacts too slowly to stay"], "ωB97M-V": ["reacts too slowly to stay", "reacts too slowly to stay", "reacts too slowly to stay"]}}, "log10_of_the_precursor's_uptake_on_oxidised TiN_over_that_on_SiOCH": {"without the inhibitor": {"r²SCAN+rVV10": ["2.2 to 22.8", 4.3, 2.8], "rev-vdW-DF2": ["1.0 to 4.0", 2.3, 1.3], "optB88-vdW": ["2.2 to 18.1", 3.9, 2.5], "spread": [18.8, 2.0, 1.5]}}, "at_250_C": {"the inhibitor": "By r²SCAN+rVV10, on oxidised TiN the inhibitor doesn't stay, and on SiOCH it reacts too slowly to stay. On oxidised TiN that is the result of our closed, ordered layer of O, and a disordered oxide may well take the inhibitor up.", "without the inhibitor": "By r²SCAN+rVV10, on oxidised TiN the precursor is taken up by reacting (O–H* + Ru(EtCp)₂ → O–Ru(EtCp)* + EtCpH), at under 10^-10 s⁻¹. On oxidised TiN part of that reaction's way has no calculated top, so the rate may be too high. On oxidised TiN that reaction may have an easier way than the one that is given, so the rate may be too low. On SiOCH the precursor is taken up by reacting (O–H* + Ru(EtCp)₂ → O–Ru(EtCp)* + EtCpH), at under 10^-10 s⁻¹. On SiOCH part of that reaction's way has no calculated top, so the rate may be too high. Its calculated uptake is at least tenfold faster on oxidised TiN by all 3 methods. It's under 10^-4 s⁻¹ on both by all 3 methods."}}, "run_times": {"about": "Measured hours of all the calculations that this pair draws on, most of which other records share. A card is a GPU.", "programs": ["dft", "dft", "PET-MAD-S 1.6.0", "dft-python", "simple-dftd3 1.7"], "r²SCAN+rVV10": {"core_hours": 3271.52, "card_hours": 0.04}, "rev-vdW-DF2": {"core_hours": 245.21}, "optB88-vdW": {"core_hours": 278.23}, "HSE06-D3(BJ)": {"core_hours": 0.17, "card_hours": 0.06}, "ωB97M-V": {"core_hours": 0.42, "card_hours": 0.14}, "searches, and other runs": {"core_hours": 1062.8, "card_hours": 0.15}}}